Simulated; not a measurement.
{"formula": "Ba3Rh(CN)3", "space_group": "P6_3/m", "property": "orbital make-up of the electronic states", "method": {"name": "r²SCAN, with Löwdin's projections of the states", "program": "our DFT code", "known_error": "In our tests on 61 crystals, our DFT code and VASP agreed within 0.05 eV on a centre and 1 point on a share nine times in ten, but another choice of orbitals often changes a share by 10 to 60% of itself, and typically moves a centre by 0.1 eV, or by 0.3 for an early metal's d and 0.7 for a metal's p."}, "notes": ["Our DFT code projects the states on free atoms' orbitals, made orthogonal by Löwdin's method, and our own script averages over energy, so counts and shares are approximate.", "A shell's centre is the mean energy of the middle 80% of its filled states, over all its element's atoms, and its marks are the means around their 10% and 90% points. Its count includes its share of the bonds, so a formally empty shell has one too.", "What a shell has below the lowest energy that is counted, as in the 2s bands of N, O and F, is left out, so its count can be short.", "Energies are from the valence-band top, and states are counted down to −12 eV, or −17 for Ba 5p. A shell may have gaps between its marks, so its centre is a mean and needn't be a level. Weight in a distant band can pull a mark far out, and the centre too.", "The shares of the highest filled and the lowest empty state are means over any states that are degenerate with them. Those within 0.3 eV can differ, since a flatter band nearby can outweigh that state.", "The rest of the states lies in shells that aren't named, such as most elements' outer s, or in no orbital, as between the atoms. Most metals' empty p shells aren't projected on, so their neighbours' counts and shares take in part of that weight.", "The empty d shell of Ba is projected on for the shares, and not for the counts.", "The d shell of Ba is wide enough to take in part of the neighbours' states, so its weight in the filled states can be too high.", "These states are calculated without spin–orbit coupling, which would split Ba 5p."], "values": {"filled_shells": {"Ba 5p": {"electrons_per_atom": 5.9, "centre_eV": -14.04, "lower_mark_eV": -14.3, "upper_mark_eV": -13.3}, "Rh 4d": {"electrons_per_atom": 8.1, "centre_eV": -3.31, "lower_mark_eV": -7.7, "upper_mark_eV": -1.8}, "C 2p": {"electrons_per_atom": 2.7, "centre_eV": -5.85, "lower_mark_eV": -8.4, "upper_mark_eV": -2.2}, "N 2p": {"electrons_per_atom": 3.9, "centre_eV": -5.49, "lower_mark_eV": -7.4, "upper_mark_eV": -1.9}}, "shares_within_0.3_eV_of_the_valence_band_top_percent": {"Ba 5d": 35, "N 2p": 23, "C 2p": 21, "the rest": 21}, "shares_within_0.3_eV_of_the_conduction_band_bottom_percent": {"Ba 5d": 49, "C 2p": 21, "N 2p": 14, "Rh 4d": 3, "the rest": 13}, "shares_of_the_highest_filled_state_percent": {"Ba 5d": 27, "N 2p": 24, "C 2p": 21, "the rest": 28}, "shares_of_the_lowest_empty_state_percent": {"Ba 5d": 52, "C 2p": 21, "N 2p": 15, "the rest": 12}}, "structure": {"cell": {"a": 9.27, "c": 5.82}, "sites": [["Ba", "6h", 0.3754, 0.0686, 0.25], ["Rh", "2c", "1/3", "2/3", 0.25], ["C", "6h", 0.1456, 0.6978, 0.25], ["N", "6h", 0.0284, 0.7241, 0.25]], "relaxed_in": "r²SCAN", "starting_structure": "a calculated one from the Materials Project"}, "ground_state": {"method": "r²SCAN", "program": "our DFT code", "energy_above_hull_meV_per_atom": 0, "magnetic_order": "none"}, "notes_on_the_results": {"notes": ["The highest energy at which Ba 5p holds most of the states is −13.75 eV, and the next band begins 3.95 eV above that.", "The remaining notes are on the crystal's structure and ground state.", "At its size, the gap in r²SCAN is typically 20 to 40% too narrow, by our tests, and can be under half the real one."]}, "run_times": {"this_property": ["Our DFT code, r²SCAN single point with density of states, 2 runs (20 atoms, 80 k-points, 490-point k-mesh for the density of states): 16 to 27 s each on 16 vCPUs (AMD EPYC).", "Of these, the runs added for the analysis of the shells used 7.2 vCPU-minutes.", "Of these, the runs added for the analysis of the band edges used 4.3 vCPU-minutes."]}}